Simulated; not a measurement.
{"formula": "Co3Ni", "space_group": "Pmm2", "property": "magnetic ground state among collinear orders", "method": {"name": "r²SCAN", "program": "dft", "known_error": "On metals of V to Ni other than oxides and halides in our tests, it told rightly whether a magnet has a net moment or is an antiferromagnet in 82 of 96, made strong magnets' net moments 14% too large on average, and gave moments to 13 of 22 that have no magnetic order. Its competing phases and elements may have used any of our builds. Put on one zero, their energies agreed within 0.13 meV per atom in nine of ten, but about one magnetic run in fifty ended in another state."}, "notes": ["The moments are spins alone, and a site's is that within a sphere whose radius is about 0.4 of its atom's shortest bond.", "A label such as Co1 counts that element's sites, in the structure's order.", "Moments that are too large can reverse the polarisation's sign, as they do in iron.", "r²SCAN puts the magnetic metals Cr, Fe and Co too low in energy beside many of their compounds, so one that has been made can seem unstable, most of all where that element is among its competing phases.", "In our tests r²SCAN made most magnetic metals' net moments too large, a few by over half. A weak moment can be several times too large, and even a large one may not be real."], "caution": "Some of these results are doubtful; see the notes after them.", "structure": {"cell": {"a": 2.459, "b": 4.004, "c": 4.307}, "sites": [["Co", "1a", 0, 0, 0], ["Co", "1b", 0, 0.5, 0.328], ["Co", "1c", 0.5, 0, 0.5003], ["Ni", "1d", 0.5, 0.5, 0.8305]], "relaxed_in": "r²SCAN", "starting_structure": "a calculated one from the Alexandria database"}, "values": {"magnetic_order": "ferromagnetic", "kind_of_order_is_decided_in_this_method": true, "net_moment_μB_per_formula_unit": 6.05, "magnetisation_T": 1.66, "site_moments_μB": {"Co1": 1.95, "Co2": 1.92, "Co3": 1.89, "Ni": 0.78}, "spin_polarisation_at_fermi_level_percent": -68, "list_of_orders": [{"order": "parallel spins", "energy_meV_per_magnetic_atom": 0}, {"order": "spins opposed in none of the Co1–Co2 pairs at 2.45 Å, all of the Co3–Ni pairs at 2.46 Å and none of the Co2–Co3 pairs at 2.47 Å (0.4 μB on Ni)", "energy_meV_per_magnetic_atom": 136}, {"order": "spins opposed in half of the Co1–Co2 pairs at 2.45 Å, half of the Co3–Ni pairs at 2.46 Å and half of the Co2–Co3 pairs at 2.47 Å (0.6 μB on Ni)", "energy_meV_per_magnetic_atom": 168}, {"order": "spins opposed in all of the Co1–Co2 pairs at 2.45 Å, none of the Co3–Ni pairs at 2.46 Å and none of the Co2–Co3 pairs at 2.47 Å", "energy_meV_per_magnetic_atom": 181}]}, "ground_state": {"method": "r²SCAN", "program": "dft", "energy_above_hull_meV_per_atom": 22}, "notes_on_the_results": {"notes": ["By their coarse meshes of k-points, the list's energies can be several meV off.", "The polarisation is averaged over about 0.1 eV, and is negative since it favours the minority spin.", "The crystal lies 22 meV per atom above another structure of this formula, one from the Materials Project in space group P6_3/mmc.", "This is the lowest state found from 35 collinear starts. The list's distances and energies, per Co or Ni atom, are from rougher runs with fewer k-points, on the structure relaxed from parallel spins. With the two compared states relaxed and with the full k-points, the best other state lies 126 meV per Co or Ni atom higher. The list leaves out further states, from +218 up."]}}